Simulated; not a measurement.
{"formula": "Mg2RuO4", "space_group": "P4_122", "property": "surface energy and band edges", "of": {"face": "(0 0 1)", "termination": "half a plane of Mg, with MgRuO4 at 1.05 Å beneath it as cut"}, "method": {"name": "r²SCAN on a slab, with HSE06 for the band edges that are marked so", "program": "dft"}, "notes": ["Those differ slightly, which adds to the error of any difference between the runs, and can by itself fail a check.", "The cut leaves half of one plane on each side, and a face that ends in a whole plane can have very different values.", "The cut breaks 11.1 Mg–O (1.96 to 2.07 Å) and 5.5 Ru–O (2.04 Å) bonds per nm², for the two new faces together.", "The slab is bare and stoichiometric. A learned potential (PET-OMat) chose its cut and starting positions, from which r²SCAN relaxed it, with its middle held.", "The remaining notes are on the crystal's structure and ground state.", "r²SCAN can choose the wrong magnetic order, or give one to a crystal that really has none."], "caution": "Some of these results are doubtful; see the notes after them.", "values": {"surface_energy_J_per_m2": null, "ionisation_energy_eV": null, "electron_affinity_eV": null}, "structure": {"cell": {"a": 6.006, "c": 8.396}, "sites": [["Mg", "4a", 0, 0.2555, 0], ["Mg", "4c", 0.2374, 0.2374, 0.375], ["Ru", "4b", 0.5, 0.2623, 0], ["O", "8d", 0.0352, 0.2616, 0.7546], ["O", "8d", 0.2539, 0.4932, 0.993]], "relaxed_in": "r²SCAN", "starting_structure": "a calculated one from the Alexandria database", "slab": {"atoms": 168, "thickness_A": 25.2, "surface_cell": {"a": 8.49, "b": 8.49, "gamma": 90.0}}}, "ground_state": {"method": "r²SCAN", "program": "dft", "energy_above_hull_meV_per_atom": 35, "magnetic_order": "antiferromagnetic"}, "notes_on_the_results": {"notes": ["The slab, or the cell that it's set against, may not have kept the crystal's state of spins and orbitals, since the slab has under a quarter of that cell's gap. So its figures are unreliable, and none is given as a value.", "The remaining notes are on the crystal's structure and ground state.", "Without a U, the gap in r²SCAN of a compound with moments on an open d shell can be several times too narrow.", "The ground state leaves out spin–orbit coupling, which is strong on Ru, and can change or remove the moments, and with them the order and any gap."], "on_the_method": {"known_error": "None applies, since it gives no value."}}, "run_times": {"this_property": ["The learned potential PET-OMat, first guess at the structure, which DFT may not use (56 atoms): 16 s on 4 vCPUs (AMD EPYC).", "The learned potential PET-OMat, screening and relaxations of candidate slabs, 6 runs: from 8 s (at most 96 atoms) to 8.7 min (at most 200 atoms, 7 faces) on 16 vCPUs (AMD EPYC), summing to 16 min.", "r²SCAN single point, 22 runs (spin-polarised): from 82 s (112 atoms, 4 k-points, cell with vacuum) to 74 min (168 atoms, 12 k-points, cell with vacuum) on 16 vCPUs (Intel Xeon), summing to 5.3 h.", "r²SCAN single point, 4 runs (168 atoms, spin-polarised, cell with vacuum): from 23 min to 78 min (both of those: 35 k-points) on 32 vCPUs (Intel Xeon), summing to 2.9 h.", "r²SCAN single point, 5 runs (spin-polarised): from 39 s (56 atoms, 80 k-points) to 7.9 min (112 atoms, 16 k-points, cell with vacuum) on 16 vCPUs, summing to 15 min.", "r²SCAN single point (112 atoms, 49 k-points, spin-polarised, cell with vacuum): 7.4 min on 32 vCPUs (AMD EPYC).", "r²SCAN relaxation in a fixed cell, 2 runs (112 atoms, 9 k-points, spin-polarised, cell with vacuum): 5.7 min (7 steps) and 9.5 min (10 steps) on 16 vCPUs (AMD EPYC).", "r²SCAN relaxation in a fixed cell (112 atoms, 9 k-points, spin-polarised, cell with vacuum, 10 steps): 17 s on one H100 GPU.", "r²SCAN relaxation in a fixed cell (112 atoms, 25 k-points, spin-polarised, cell with vacuum, 3 steps): 98 min on 16 vCPUs (AMD EPYC).", "r²SCAN relaxation in a fixed cell (168 atoms, 25 k-points, spin-polarised, cell with vacuum, 10 steps): 31 min on 32 vCPUs (Intel Xeon).", "r²SCAN relaxation in a fixed cell, 9 runs (spin-polarised, cell with vacuum): from 4.8 min (112 atoms, 9 k-points, 7 steps) to 27 min (168 atoms, 25 k-points, 8 steps) on 16 vCPUs, summing to 1.7 h.", "r²SCAN single point with band energies (168 atoms, 49 k-points, bands at 20 k-points, spin-polarised, cell with vacuum): 26 min on 32 vCPUs (Intel Xeon).", "r²SCAN single point with band energies, 6 runs (spin-polarised): from 22 s (56 atoms, 36 k-points, bands at 1 k-point) to 22 min (168 atoms, 12 k-points, bands at 17 k-points, cell with vacuum) on 16 vCPUs, summing to 74 min.", "HSE06 single point with band energies (56 atoms, 8 k-points, bands at 4 k-points, spin-polarised): 1.9 min on 32 vCPUs (Intel Xeon).", "HSE06 single point, 2 runs (112 atoms, 9 k-points, spin-polarised, cell with vacuum): 25 to 41 min each on 32 vCPUs (Intel Xeon).", "HSE06 single point, 4 runs (112 atoms, 4 k-points, spin-polarised, cell with vacuum): 10 to 27 min each on 16 vCPUs (Intel Xeon), summing to 84 min.", "Together these used 356 vCPU-hours and 17 s of an H100.", "These runs were for 6 cuts of its faces together."]}}